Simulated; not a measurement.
{"formula": "La2Ni16Al", "space_group": "R3m", "property": "magnetic ground state among collinear orders", "method": {"name": "r²SCAN", "program": "dft", "known_error": "On metals of V to Ni other than oxides and halides in our tests, it told rightly whether a magnet has a net moment or is an antiferromagnet in 82 of 96, made strong magnets' net moments 14% too large on average, and gave moments to 13 of 22 that have no magnetic order. Its competing phases and elements may have used any of our builds. Put on one zero, their energies agreed within 0.13 meV per atom in nine of ten, but about one magnetic run in fifty ended in another state."}, "notes": ["The moments are spins alone, and a site's is that within a sphere whose radius is about 0.4 of its atom's shortest bond.", "A label such as La1 counts that element's sites, in the structure's order.", "Moments that are too large can reverse the polarisation's sign, as they do in iron.", "In our tests r²SCAN made most magnetic metals' net moments too large, a few by over half. A weak moment can be several times too large, and even a large one may not be real."], "caution": "Some of these results are doubtful; see the notes after them.", "structure": {"cell": {"a": 8.343, "c": 12.158}, "sites": [["La", "3a", 0, 0, 0], ["La", "3a", 0, 0, 0.3106], ["Ni", "3a", 0, 0, 0.5517], ["Ni", "9b", 0.1629, 0.8371, 0.8276], ["Ni", "9b", 0.1679, 0.8321, 0.4851], ["Ni", "9b", 0.1694, 0.8306, 0.1413], ["Ni", "18c", 0.0443, 0.3774, 0.3173], ["Al", "3a", 0, 0, 0.7411]], "relaxed_in": "r²SCAN", "starting_structure": "a calculated one from the Alexandria database"}, "values": {"magnetic_order": "ferromagnetic", "kind_of_order_is_decided_in_this_method": true, "net_moment_μB_per_formula_unit": 6.35, "magnetisation_T": 0.3, "site_moments_μB": {"La1": -0.09, "La2": -0.09, "Ni1": 0.35, "Ni2": 0.45, "Ni3": 0.48, "Ni4": 0.47, "Ni5": 0.53}, "spin_polarisation_at_fermi_level_percent": -59, "list_of_orders": [{"order": "parallel spins", "energy_meV_per_magnetic_atom": 0}, {"order": "spins opposed in none of the Ni3–Ni5 pairs at 2.37 Å and all at 2.39 Å (0.3 μB on Ni)", "energy_meV_per_magnetic_atom": 24}, {"order": "spins opposed in all of the Ni3–Ni5 pairs at 2.37 Å and none at 2.39 Å (0.3 μB on only 94% of the Ni)", "energy_meV_per_magnetic_atom": 25}, {"order": "no moments", "energy_meV_per_magnetic_atom": 28}]}, "ground_state": {"method": "r²SCAN", "program": "dft", "energy_above_hull_meV_per_atom": 39}, "notes_on_the_results": {"notes": ["By their coarse meshes of k-points, the list's energies can be several meV off.", "The polarisation is averaged over about 0.1 eV, and is negative since it favours the minority spin.", "This is the lowest state found from 27 collinear starts. The list's distances and energies, per Ni, are from rougher runs with fewer k-points, on the structure relaxed from parallel spins. With the two compared states relaxed and with the full k-points, the best other state lies 23 meV per Ni higher."]}}